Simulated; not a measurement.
{"formula": "CaAuZn", "space_group": "Pnma", "property": "optical response and colour of a metal", "method": {"name": "r²SCAN", "program": "dft", "known_error": "In our tests on 21 metals, its reflectance near 633 nm missed the measured one by 4 percentage points in the median, but by 19 to 28 in copper, TiN and AuAl₂, and in an earlier test by 38 in VN."}, "notes": ["The spectrum is that of independent particles, without local fields or spin–orbit coupling. The free electrons' damping isn't calculated, but taken as 0.1 eV. The transitions between bands are smeared by 0.1 eV, and their lifetimes, which would smooth peaks and dips, are left out.", "A reflectance is a flat surface's at normal incidence, and the colour is that of its mirror reflection in daylight. They and ε are means over polarisations. The film is free-standing and has that mean ε, and the sunlight is AM1.5G. The sphere is far smaller than the wavelength, and a value for a range is a mean over photon energy. The dip is the lowest clear local minimum from 390 to 750 nm, and its place is only rough.", "r²SCAN puts the filled d bands of Au too high, so any transitions from them begin too low, in a true metal by some tenths of an eV.", "The lowest plasmon is taken as the first energy at which ε₁ rises through zero with an ε₂ under 2, or under 5 if that zero is sharp. The strongest peak of energy loss can lie far higher. Over 8 eV ε₁ often grazes zero, so the plasmon can be many eV wide, and another zero could have counted. Its energy hasn't been tested against measurement."], "caution": "The crystal's structure or ground state is in some doubt; see the notes after the results.", "structure": {"cell": {"a": 7.226, "b": 4.479, "c": 7.821}, "sites": [["Ca", "4c", 0.0091, 0.25, 0.1957], ["Au", "4c", 0.2887, 0.25, 0.9004], ["Zn", "4c", 0.1705, 0.25, 0.5769]], "relaxed_in": "r²SCAN", "starting_structure": "a calculated one from the Alexandria database"}, "values": {"unscreened_plasma_energy_of_free_electrons_eV": 4.99, "least_unscreened_plasma_energy_over_polarisations_eV": 4.4, "polarisation_of_plasmon_and_onset": "along b", "lowest_plasmon_eV": 8.53, "interband_onset_eV": null, "reflectance_percent": {"450 nm": 65, "550 nm": 58, "633 nm": 52, "650 nm": 53}, "permittivity_at_633_nm": {"ε1": -3.1, "ε2": 14}, "dip_in_reflectance": {"wavelength_nm": 630, "reflectance_percent": 52}, "interband_ε2": {"0.5 eV": 71, "0.75 eV": 43, "1 eV": 25, "1.25 eV": 16, "1.5 eV": 12, "2 eV": 14, "3 eV": 6.7, "5 eV": 5.2}, "plasmonic_quality_−ε1/ε2_at_633_nm": 0.22, "colour_CIELAB": {"L*": 80, "a*": -2, "b*": -6, "C*": 7}, "sunlight_absorbed_by_an_opaque_piece_percent": 32, "daylight_through_a_10_nm_film_percent": 27, "width_of_hyperbolic_range_eV": 0.0, "absorption_of_a_small_sphere_in_water_um2_per_um3": {"400 to 700 nm": 21, "700 to 1350 nm": 6.6}, "mean_interband_ε2_from_800_to_2500_nm": 30}, "ground_state": {"method": "r²SCAN", "program": "dft", "energy_above_hull_meV_per_atom": 0, "magnetic_order": "none"}, "notes_on_the_results": {"notes": ["The free electrons' plasma energy is 4.99 eV (4.7 along a, 5.8 along b and 4.4 along c). The plasmon is given for light polarised along b, where the crystal conducts best. That polarisation's ε₁ first rises through zero at 3.99 eV, but with an ε₂ of 3.0 that is too damped to count as a plasmon. With such a loss a zero counts only if its width is under a fifth of its energy, and this one's width is 1.16 eV. The lowest zero that is sharp, or has little loss, is the plasmon at 8.53 eV.", "Up to 8 eV, the mean ε₂ of the transitions between bands has local peaks of 16 at 2.2 eV and 5.3 at 5.3 eV. For light polarised along b, the ε₂ of the transitions between bands is already over 1 at 0.3 eV, the lowest energy that is looked at, so no onset is given. A clear window, in which it stays under 1 just above the plasmon, is looked for only where the plasmon lies under 5 eV.", "At 633 nm, depending on the polarisation, it reflects 47% along a, 56% along b and 55% along c, a contrast of 9 points.", "Between 0.5 and 5 eV, a small sphere of it in water absorbs with its most prominent peak at 3.75 eV, where its cross-section for each volume is 126 μm² per μm³ and ε is −3.5 + 2.3i for the polarisation that absorbs most. The sphere's plasmon needs ε₁ near −3.5 and a small ε₂.", "From 4.00 eV to 4.34 eV, ε₁ is negative for one polarisation and positive for another, and that is the widest of several such stretches. But to count as hyperbolic it has to be larger in size than ε₂ in both, and no such range is 0.05 eV wide. Within that stretch it comes nearest at 4.16 eV, where ε is −0.15 + 3.6i along a, 0.51 + 3.7i along b and −0.79 + 2.5i along c.", "The remaining notes are on the crystal's structure and ground state.", "Learned potentials relaxed some other structures of this formula and put them higher, and DFT didn't calculate them, so one may still be lower."]}, "run_times": {"this_property": ["r²SCAN single point with independent-particle optics (12 atoms, 224 k-points, 112-point k-mesh for the optics, 177 bands, k·p interpolation between the k-points): 1.7 min on 4 vCPUs (AMD EPYC)."]}}